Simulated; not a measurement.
{"film": "amorphous In–W–Zn oxide (In:W:Zn = 3:1:2)", "defect": "one added H", "series": "Added H atoms in amorphous In–W–Zn oxide (In:W:Zn = 3:1:2), from site to site", "method": "Plane-wave PAW DFT in our DFT code, at the one k-point (¼, ¼, ¼) and at the film's own fixed lattice. r²SCAN found the structures, with the middle of a smooth cutoff at 330 eV in the searches and then at 540 eV. HSE06, DD-PBE0 and HISS are single points at those structures, at 510 eV. DD-PBE0 has 1/ε∞ = 0.254 of exact exchange, by the film's calculated ε∞, and HISS is a double range-separated hybrid. An even number of electrons was relaxed without spin, and then tested for a lower magnetic state in r²SCAN, but in the hybrids' single points only at saddles with a narrow gap, and where W has about a fifth or more of r²SCAN's highest filled level. \"HSE06, relaxed\" is no single point, but has each structure converged again in HSE06. At each charge DFT relaxed starting structures about the site, and for a full shell that stayed there a learned potential proposed more. The lowest form at the site was taken, which needn't be the lowest in the cell. Where hops were searched, it then settled, step by step, into any lower minimum that it reaches with its electrons kept, either over less than 0.2 eV or, if that minimum is no hop away, by a way no higher than its lowest hop. Values are for the settled form unless they say otherwise. No search was made for single electrons on one or two W ions, which r²SCAN may not hold. H was searched throughout one sphere, of radius 3.5 Å about an O, so its forms lie at different places. At +1 it's a hydroxyl. At −1 it was searched as H⁻ on metal, and separately as a hydroxyl beside two electrons that metals trap within 4.2 Å of the H, and a level takes the lower of those in each method unless it says otherwise. That second search mostly began by drawing two metals together as the O between them made way, or by making room for a lone pair on any Sn, Sb or Ge. It had no learned potential, hops or settling, so how fast its form arises is unknown, and charge 0 wasn't started from it. A formation energy has the Fermi level at the conduction edge, counts O from ½O₂ and H from ½H₂ at rest, and has Kumagai and Oba's correction for a charge's images. A level (q/q′) is the Fermi level at which those charges tie. Levels are counted from the same method's conduction edge in the perfect cell, with its atoms at rest, so a negative one is in the gap and a positive one in the band. That edge is at Γ, from a 2×2×2 mesh. Electrons that spread over more than a quarter of the atoms are the band's, and give no value. Atoms' shares and charges, lengths and harmonic wavenumbers are r²SCAN's. A free energy adds the ideal gas and three modes for each atom that comes or goes, and no other change in the film's vibrations or edges. To see whether the glass itself had relaxed, each full shell's form was undone, with any missing O put back in the best of up to 25 holes. A form one hop away wasn't, and may include such a gain. It's the end of one of the lowest few hops, and others may end lower. A metal counts as bonded to O and to H within 2.65 and 2.45 Å for In, 2.55 and 2.25 Å for W and 2.5 and 2.25 Å for Zn. A bond to O is broken or made if it passes that by 0.15 Å on both sides. Coordinates are in Å from the O, the vacant site, the H or the middle of two H.", "film's_making": "The film is modelled by 6 cubic and periodic cells of 155 atoms, with no surface and no hydrogen of their own. They're fully oxidised (In at +3, W at +6, Zn at +2), so no cation dopes them, and they have no carriers. A learned potential cooled each from a melt, at 30 K/ps from 1,900 to 700 K, at no pressure. Its cations began mixed at random, and cells so small can't show whether they would separate. r²SCAN relaxed the cells to zero pressure, though a cube keeps a shear stress, mostly of 1 to 2 GPa, and aged them: it put a vacancy (neutral, and +2) or a proton at each O, or a hydride beside each metal atom, relaxed, undid that and relaxed again, and kept forms that were over 0.04 eV lower with no O–O or metal–metal bond. A wider search can still find lower ones. A sputtered or ALD film isn't made so, and its structure may differ.", "known_errors": "A random sample of defects was repeated, across some tens of amorphous oxides of In or Sn with various other cations. At the same structures, 34 r²SCAN levels differed in VASP by 0.03 eV, and 70 formation energies by 0.05 (root mean squares; 2 and 4% of the gap). From each method's conduction edge, 136 levels lay on average 0.53 eV higher in r²SCAN than in the RPA with G₀W₀'s edge, and 0.38 higher in HSE06 (20 and 14% of G₀W₀'s gap). DD-PBE0's and HISS's differed from the RPA's by 2 and 4% of it (root mean squares), though their gaps are 19 and 23% wider. None of those was a one-electron level, or that of a hydroxyl's own search. At 16 sites in ten oxides with other cations than In, Ga and Zn, about 50% more starts were added to r²SCAN's search for a hydroxyl at −1. Fourteen kept their energy within 0.05 eV. One came out 0.09 eV higher, and one 0.74 lower, which lowers its level by about a third of r²SCAN's gap. The following tests are of the same methods in amorphous In–Ga–Zn oxides. At 34 sites r²SCAN's search was repeated with twice the effort and another seed. Of their 60 forms, 49 kept their energy within 0.05 eV. Seven came out lower, by up to 0.4 eV (about 30% of r²SCAN's gap), and four higher, by up to 0.75. Forms in five compositions were relaxed again in cells eight times as large, in r²SCAN at the lower cutoff and with no new search. Some bare vacancies then gave their electrons to the band, and fell by 0.4 to 1.5 eV (30% of r²SCAN's gap or more), so the small cell can hold forms that a film wouldn't. They were all three neutral ones whose filled level lay within 0.3 eV of the conduction edge, three of 13 from there to 0.7, and seven of nine at +1 within 0.6, but none of 13 deeper forms. With electrons kept at the defect, 39 levels moved by 0.05 eV (root mean square; 4% of that gap), and 81 formation energies by 0.06, but 20 others, in which more than five atoms move over 0.5 Å, by 0.18 (15%). Those tests were made before the hydroxyl was searched at −1. With about twice the starts its energy stayed within 0.05 eV at 17 of 24 sites, fell at six, by up to 0.3 eV (about 25% of r²SCAN's gap), and rose at one, by 0.4. A site then also starts from the whole cell's other minima, which lowered about one in eight, by a median of 0.3 eV and up to 1.2. Others may be missed by as much. In cells eight times as large, 20 forms with two electrons trapped beside one H were relaxed again too. Five of the nine whose filled level lay over r²SCAN's conduction edge or within 0.3 eV of it gave them to the band, but none of 11 deeper ones. With their electrons kept, their levels moved by 0.05 eV (root mean square; 3% of r²SCAN's gap). With the hydroxyl, 13 r²SCAN levels differed in VASP by 0.02 eV (2% of the gap), and 11 lay on average 0.57 eV over the RPA's, HSE06's 0.36 over, DD-PBE0's 0.04 under and HISS's 0.06 over (19, 12, 1 and 2% of G₀W₀'s gap). The correction for images puts its whole charge at the H, which by a model of two point charges lowers its level by about 0.02 eV.", "lab_check": "Nothing that this method gives for defects in this film has been checked against measurements. Against six measured amorphous oxides with Sn or Mg, HSE06's gaps were on average 31% too narrow, and HISS's and DD-PBE0's 12 and 15% off (root mean squares). What follows is of the same method in oxides of In, Ga and Zn alone. We found no measured thermodynamic level or formation energy of this defect in an amorphous film, so those and their trends with composition are unchecked. r²SCAN and HSE06 make H a shallow donor in crystalline ZnO, In₂O₃ and β-Ga₂O₃, as H or muonium is observed to be, while DD-PBE0 and HISS put its (+1/−1) level 0.3 eV under β-Ga₂O₃'s conduction edge. In dense amorphous InGaZnO₄ each method makes the lowest H⁺ stabler than the lowest H⁻ up to the conduction edge, in all eight cells, and in HSE06 no neutral atom was stable at any of 58 sites, as measured carriers and muons imply. A hydroxyl beside two trapped electrons, which was searched after that check, is stabler than the cell's lowest H⁺ at the edge in one of them in DD-PBE0 and HISS, and in none in r²SCAN or HSE06. With no bar set, H⁻'s filled level there (at the 50 or so sites where it stood out from the valence band) was on average 27% shallower in HSE06 than a measured state that grows with H but may be OH's, and 3 to 6% deeper in HISS and DD-PBE0. Five of hydrogen's harmonic wavenumbers in crystalline ZnO and In₂O₃ were 5.3% from measured ones in r²SCAN (root mean square, with the stretches' anharmonicity taken out), which just misses our bar of 5%. HSE06's gap of amorphous InGaZnO₄ is 21% under measured ones, and DD-PBE0's and HISS's are 8 to 9% over.", "cell": {"atoms": "In30 W10 Zn20 O95", "side_Å": 12.55, "film's_density_g/cm³": 6.67}, "site": "cell 6, site 97, an O that was chosen at random, apart from its cell's others", "cell's_gap_eV": {"r²SCAN": 1.95, "HSE06": 3.04, "DD-PBE0": 3.79, "HISS": 3.93, "HSE06, relaxed": 3.1}, "calculated_static_permittivity_in_the_correction": 18.7, "charges": [{"charge": "+1", "starting_structures": "59, of which 14 went to another place or bonding", "hydrogen_is": "a hydroxyl", "hydrogen": [{"nearest_O_Å": 0.974, "next_O_Å": 2.0, "between_those_O_Å": 2.88, "nearest_O's_metals": "In at 2.16 Å (5 O), In at 2.16 Å (5 O)", "Bader_charge_e": 0.61}], "from_the_chosen_site_Å": 2.24, "film's_change": {"furthest_move": "Zn by 1.15 Å", "move_over_0.5_Å": "2 Zn and 3 O", "bonds_broken": "1 In–O, 2 W–O and 1 Zn–O", "bonds_made": "3 In–O and 2 Zn–O"}, "atoms_within_3.5_Å_xyz": "H 0.00 0.00 0.00; O -0.16 0.22 -0.94; O -0.69 -0.68 1.75; O 1.64 -1.44 0.75; Zn 1.61 0.12 1.92; In -0.34 -1.72 -1.88; O 2.06 1.48 0.54; In 1.24 1.77 -1.47; O -1.78 1.97 0.63; O -1.16 -2.74 -0.16; O -2.93 -0.32 -0.45; W -2.57 1.33 -0.90; W -1.42 -2.29 1.54; O -1.79 1.35 -2.53; O 1.74 -2.14 -1.97", "H's_wavenumbers_cm⁻¹": [3597, 1026, 629], "formation_energy_eV": {"r²SCAN": -0.55, "HSE06": -0.42, "DD-PBE0": -0.09, "HISS": -0.25, "HSE06, relaxed": -0.37}, "of_which_the_images'_correction_in_r²SCAN_eV": 0.08, "to_add_for_a_free_energy_eV": {"for its H, against 0.05 bar of H₂": {"100 °C": 0.44}}}, {"charge": "0", "searched_without": "any start from the hydroxyl beside trapped electrons, which with one electron may be a form too, and the lowest", "starting_structures": "2, of which 1 trapped their charge elsewhere in the film and 1 gave electrons to the conduction band", "no_form": "r²SCAN found none here, and the hybrids weren't tried."}, {"charge": "−1", "searched_as": "H⁻ on metal", "starting_structures": "45, of which 12 went to another place or bonding and 5 gave electrons to the conduction band", "hydrogen_is": "H on metal", "hydrogen": [{"nearest_O_Å": 2.371, "its_metals": "Zn at 1.72 Å (5 O), In at 1.76 Å (5 O)", "Bader_charge_e": -0.42}], "from_the_chosen_site_Å": 3.69, "film's_change": {"furthest_move": "O by 1.25 Å", "move_over_0.5_Å": "1 O and 1 Zn", "bonds_broken": "2 In–O and 1 Zn–O", "bonds_made": "2 In–O and 1 Zn–O"}, "atoms_within_3.5_Å_xyz": "H 0.00 0.00 0.00; Zn 1.38 -1.03 0.03; In -0.91 1.35 0.66; O 1.22 -0.53 -1.96; O 0.05 -2.57 0.46; O -1.79 -0.46 -1.94; O 2.63 0.70 0.50; O -2.08 -0.20 1.85; In -0.06 0.95 -2.63; O 0.33 1.12 2.57; O -0.92 2.33 -1.34; In -2.00 -2.01 0.85; Zn 2.23 2.25 -0.64; O 2.06 -1.57 1.93; Zn 2.12 0.35 2.43; O -3.08 1.30 0.03", "H's_wavenumbers_cm⁻¹": [1897, 747, 567], "highest_filled_Kohn–Sham_level_with_over_8%_on_H,_where_near_or_over_the_valence_edge_eV": {"r²SCAN": -1.65, "HSE06": -2.61, "DD-PBE0": -3.35, "HISS": -3.4, "HSE06, relaxed": -2.67}, "formation_energy_eV": {"r²SCAN": 0.32, "HSE06": 0.23, "DD-PBE0": -0.11, "HISS": 0.0, "HSE06, relaxed": 0.19}, "of_which_the_images'_correction_in_r²SCAN_eV": 0.05, "to_add_for_a_free_energy_eV": {"for its H, against 0.05 bar of H₂": {"100 °C": 0.31}}}, {"charge": "−1", "searched_as": "a hydroxyl beside two trapped electrons", "starting_structures": "91, of which 26 gave electrons to the conduction band, 12 trapped their charge elsewhere in the film and 17 went to another place or bonding, but the structure given came from the searches for H⁻ and its hops", "hydrogen_is": "a hydroxyl", "hydrogen": [{"nearest_O_Å": 0.985, "next_O_Å": 1.79, "between_those_O_Å": 2.59, "nearest_O's_metals": "Zn at 1.97 Å (4 O), Zn at 2.07 Å (5 O), In at 2.28 Å (6 O)", "Bader_charge_e": 0.6}], "trapped_electrons": {"of_the_highest_filled_level": "In with 2 O has 25% (and gains 0.85 e), In with 5 O has 10% (and gains 0.24 e)", "closest_of_those_metals": "In–In at 2.90 Å, against 3.51 in the perfect film"}, "from_the_chosen_site_Å": 3.35, "film's_change": {"furthest_move": "O by 1.96 Å", "move_over_0.5_Å": "3 O, 1 Zn and 1 In", "bonds_broken": "5 In–O and 1 Zn–O", "bonds_made": "1 In–O and 4 Zn–O"}, "atoms_within_3.5_Å_xyz": "H 0.00 0.00 0.00; O -0.28 -0.20 -0.92; O 0.16 1.47 1.00; In -0.39 2.08 -0.94; Zn -1.92 -1.39 -0.47; Zn 1.28 -0.83 -1.95; O -2.15 -0.52 1.30; In 2.04 -1.06 1.34; O 0.42 -2.27 1.70; O 1.79 1.97 -1.28; Zn -0.74 -1.13 2.64; In -1.76 1.56 2.02; O -2.30 2.55 0.09; O -1.17 -3.13 -0.97", "H's_wavenumbers_cm⁻¹": [3336, 991, 954], "trapped_electrons'_Kohn–Sham_level_eV": {"r²SCAN": -1.08, "HSE06": -1.7, "DD-PBE0": -2.41, "HISS": -2.19, "HSE06, relaxed": -1.85}, "formation_energy_eV": {"r²SCAN": -0.38, "HSE06": -0.63, "DD-PBE0": -0.97, "HISS": -0.87, "HSE06, relaxed": -0.66}, "of_which_the_images'_correction_in_r²SCAN_eV": 0.06, "to_add_for_a_free_energy_eV": {"for its H, against 0.05 bar of H₂": {"100 °C": 0.45}}, "relaxed_at_+1,_in_r²SCAN_at_the_lower_cutoff": {"over_the_form_given_at_+1_eV": 0.32, "film's_furthest_atom_from_its_first_place_Å": 1.81}}], "level_(+1/−1)_from_the_conduction_edge_eV": {"r²SCAN": 0.09, "HSE06": -0.1, "DD-PBE0": -0.44, "HISS": -0.31, "HSE06, relaxed": -0.14}, "that_level_with_each_form_at_−1_eV": {"searched as H⁻ on metal": {"r²SCAN": 0.44, "HSE06": 0.33, "DD-PBE0": -0.01, "HISS": 0.13, "HSE06, relaxed": 0.28}, "searched as a hydroxyl beside two trapped electrons": {"r²SCAN": 0.09, "HSE06": -0.1, "DD-PBE0": -0.44, "HISS": -0.31, "HSE06, relaxed": -0.14}}, "stable_charge_at_the_conduction_edge,_before_any_hop": {"r²SCAN": "+1", "HSE06": "−1", "DD-PBE0": "−1", "HISS": "−1", "HSE06, relaxed": "−1"}, "those_methods_agree_on_it": false, "notes": ["In the first form at −1, it settled outside the places or the bonding that were searched, and the values are for where it went.", "In the first form at −1, the film doesn't go back once the defect is undone, but in r²SCAN stays 0.35 eV over where it began.", "In the second form at −1, a start whose charge was trapped further off, and so doesn't count as this defect's, lay 0.3 eV lower in the search.", "In the second form at −1, the film doesn't go back once the defect is undone, but in r²SCAN stays 0.23 eV over where it began."], "note_on_the_runs": "A run of rough relaxations has up to four, with the time of all and the steps of the longest.", "run_times": ["rough r²SCAN relaxations of a search, in our DFT code, 59 runs (155 to 156 atoms): 87 to 3,254 s each on 4 vCPUs (AMD EPYC, AMD EPYC 9755, Intel Xeon).", "relaxations with a learned potential, and not DFT, 2 runs (156 atoms): 7 s each on one shared H100.", "r²SCAN relaxation and single point, in our DFT code, 7 runs (155 to 156 atoms): 232 to 641 s each on 8 vCPUs (AMD EPYC, AMD EPYC 9755, Intel Xeon).", "single points in HSE06, DD-PBE0, HISS, with the search for lower states, in our DFT code, 3 runs (155 to 156 atoms): 45 to 57 s each on one H100.", "HSE06 relaxation and single point, in our DFT code, 3 runs (155 to 156 atoms): 22 to 29 s each on one H100.", "r²SCAN force constants by finite differences, in our DFT code, 3 runs (156 atoms): 352 to 580 s each on 8 vCPUs (AMD EPYC, Intel Xeon).", "the molecule H₂ in each method, in our DFT code (2 atoms): 42 s on one H200.", "single points in HSE06, DD-PBE0, HISS, with the search for lower states, in our DFT code (156 atoms): 736 s on 16 vCPUs (AMD EPYC).", "HSE06 relaxation and single point, in our DFT code (156 atoms): 774 s on 16 vCPUs (AMD EPYC).", "single points in r²SCAN, HSE06, DD-PBE0, HISS, with the search for lower states, in our DFT code (155 atoms): 126 s on one H100.", "single points in HSE06, with the search for lower states, in our DFT code (155 atoms): 41 s on one H100."]}